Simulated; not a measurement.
{"title": "Selective deposition: binding and first reactions of Hf(NMe₂)₄ [tetrakis(dimethylamido)hafnium] on TiN(111), with a full layer of F in the places of the next N", "notation": "A star marks what is bound to the surface. NMe₂ is dimethylamido.", "series": [{"series": "Selective deposition: Hf(NMe₂)₄ [tetrakis(dimethylamido)hafnium] on each surface", "what_changes": "the surface"}, {"series": "Selective deposition: each precursor on TiN(111), with a full layer of F in the places of the next N", "what_changes": "the precursor"}], "method": {"slab": "The slab was cut from the bulk crystal, with 7 atomic layers, of which 4 are Ti. The lowest 3 are held at the bulk's places. A held layer of O covers its back. For this record DFT relaxed all but the 48 held atoms of the slab's 108 (Ti₄₈N₃₆O₁₂F₁₂), in a periodic cell of 10.35 by 10.35 Å at 120° (0.93 nm²) that is 32.5 Å high.", "dft": "Plane-wave PAW DFT, with a cutoff of 570 eV (around which the plane waves fade out), a 3×3 mesh of k-points shifted from Γ by 0.5 and 0.5 of a step, Gaussian smearing of 0.2 eV and a dipole correction. Each gas is one molecule in a box, at the same cutoff. Structures were converged on r²SCAN+rVV10's own forces, to 0.03 eV/Å unless a doubt says otherwise, by our optimiser, in which a learned potential only chooses the next point. Each energy is then a single point with a search for lower electronic states, magnetic ones included. The values in optB88-vdW, rev-vdW-DF2 and RPBE are such single points on r²SCAN+rVV10's structures, and not those methods' own minima or saddles. RPBE has no dispersion term, so can put a state that dispersion binds, as it does a large adsorbed molecule, far too high.", "search_for_poses": "Poses of the whole molecule were proposed by the learned potential PET-MAD-S 1.6.0 and another learned potential, from 240 starts and by brief heating. DFT relaxed 6 of the lowest. The bound state is the lowest that stayed whole, of those and of the reactions' own starts, and a lower one may exist.", "search_for_reactions": "The sorts of reaction were chosen by rule, from the molecule's groups and the face's sites. Each was searched with the potential PET-MAD (PET-MAD-S 1.6, learned from r²SCAN without spin), with D3(BJ) added, from many docked starts at a few sites of each kind and from the lowest poses, by climbing from half-made bonds and by driving them. DFT followed the likeliest paths of the likeliest sorts, going by their tops and by how firmly their products are held. A product is its own path's, and a lower one may lie at another site. A saddle has a negative curvature in DFT, and was followed down on both sides. No barrier was searched for between the gas, the bound state and a path's own start. A lower path, or another reaction altogether, may exist.", "warnings": "The optimiser's points go through the program's interface for dynamics, which can warn of a trajectory's energy whenever the search jumps to an unrelated structure. A real change of electronic state at a given structure shows against its single point, and is then listed as a doubt.", "states": "All of these are r²SCAN+rVV10's, unless a key names another method. An atom's number is its place in the cell, and a bonded neighbour is any atom within about 1.3 times the sum of the covalent radii, which at a saddle can be a mere contact. Energies count from the surface before the step, with any arriving gas far away. An imaginary wavenumber is from DFT's curvature along a direction that the optimiser's model gave, so its size is a lower limit. Where a molecule has no bound empty level, its LUMO is a state of its box. The dipole is the whole cell's, and is positive where its positive end is on top. Lists of vibrations hold the other atoms still, and so can give a smaller imaginary one. Positions are those of the molecule and the atoms that hold it, with the vacuum along +z."}, "known_errors": ["This method's transition states missed our check against measurements: r²SCAN+rVV10 put 18 of 19, mostly of small molecules on silicon and metals, lower against the gas than experiments do, and was off by 0.38 eV on average (76% of their mean size, or 3.7 decades in a rate at 250 °C), and rev-vdW-DF2 by 0.30 eV (59%). A second check judged r²SCAN+rVV10's mean errors by pass marks that we fixed beforehand. Its measurements are mostly of small molecules, and its desorptions mostly of weakly bound ones, near 200 K. The 55 free-energy barriers to desorption from metals were 22% off, mostly too high, which passes, but is no better than guessing one value for all (rev-vdW-DF2 was 30% off, mostly too low, and misses). Without Au and Ag r²SCAN+rVV10's error is 32%, which would miss. The 31 on bare oxides and graphite were 18% off, which passes (rev-vdW-DF2 was 29% off, and misses). The 20 prefactors of desorption were 1.5 decades off, mostly too high, which only just passes, but is no better than guessing one value for all. The 16 free-energy barriers to a first reaction on metals were 26% off, mostly too low, which misses (rev-vdW-DF2 was 26% off, mostly too low, and misses). The 14 free-energy barriers to a layer's decomposition on metals were 51% off, mostly too high, which misses, and is no better than guessing one value for all (rev-vdW-DF2 was 50% off, and misses). The worst was four times too high, in a perfect layer that left its fragments no free site, and 3 more layers gave no value. The 10 chances that a precursor reacts at a collision were 4.2 decades off, too high in 8, which misses, and is no better than guessing one value for all (rev-vdW-DF2 was 4.0 decades off, too high in 8, and misses). About half of those references are our estimates from the dose that saturates a face, whereas the calculation is for its best site. The 12 chances that H₂ or CH₄ reacts at a collision with a metal were 1.6 decades off, too high in 12, which passes (rev-vdW-DF2 was 1.0 decades off, too high in 10, and passes). The 43 full layers' densities were 27% off, which misses. On metals the outcome was right for 42 of 43 molecules that react on heating, and 18 of 27 that leave whole, which misses. Another 5 of its slowest cases hadn't ended. No rate was checked for a precursor of Mo, Ru or Hf, on a native oxide, or for any precursor on a layer.", "In r²SCAN+rVV10, 39 bound states moved by 0.02 eV on average (1% of the binding), and by 0.2 eV at most. The tops of 34 fastest reactions moved by 0.11 eV (11% of the barrier): four were lower by 0.1 to 0.5 eV, and three were higher, the worst by 0.8 and 1.2 eV. Once a slower reaction's top fell by 0.5 eV, which made it the fastest. Both searches share their potentials and their rules for sites, so they can miss the same path.", "Outside the rates, energies are electronic ones, extrapolated to no smearing, with no zero-point, thermal or entropy terms and no spin–orbit coupling. They hold for this slab and coverage, and the slab's size wasn't varied for this case.", "The face is one ideal slab, without steps, defects or impurities other than any that its description names, and it carries one such molecule in each cell.", "These are calculated steps on ideal slabs, and no forecast of whether or where a film grows, even where the methods agree. A rule that we built on such steps called 22 of 50 published cases of selective deposition rightly (44%), where always saying “no selectivity” gets 25."], "doubts": ["The full, ordered layer is an idealised ending."], "binding": {"value": {"quantity": "adsorption energy, which is negative where it binds. With its sign turned it's the barrier to desorption, if none lies in the way of adsorption", "eV": {"r²SCAN+rVV10": -0.71, "optB88-vdW": -0.93, "rev-vdW-DF2": -0.55, "RPBE": 0.81}, "agreement": "The slab's 3 methods with dispersion agree on the sign, and span 0.38 eV, or 54% of r²SCAN+rVV10's value. RPBE, without dispersion, has the opposite sign to r²SCAN+rVV10."}, "relaxed_poses_above_the_lowest_in_r²SCAN+rVV10_eV": "0.00, 0.00, 0.01, 0.01, 0.02, 0.02. These are the relaxations' own energies, before any search for a lower magnetic state.", "held_by": "no bond or hydrogen bond, going by distances", "shortest_distances_Å": {"its Hf to the face's F": 3.45}, "states": {"the surface alone": {"bonded_neighbours_Å": {"F87": "Ti78 2.13, Ti74 2.13, Ti75 2.13", "F88": "Ti79 2.13, Ti78 2.13, Ti76 2.13"}, "bader_charges_e": {"F87": -0.79, "F88": -0.79}, "work_function_eV": 4.31, "dipole_e_Å": 0.85}, "the free molecule": {"bonded_neighbours_Å": {"Hf109": "N120 2.03, N138 2.03, N129 2.03, N111 2.03", "H114": "C110 1.10"}, "bader_charges_e": {"Hf109": 2.4, "H114": -0.02}, "homo_lumo_gap_eV": {"r²SCAN+rVV10": 4.44}}, "the bound molecule": {"bonded_neighbours_Å": {"F87": "Ti75 2.12, Ti78 2.13, Ti74 2.13", "F88": "Ti79 2.13, Ti76 2.13, Ti78 2.13", "Hf109": "N129 2.03, N111 2.04, N138 2.05, N120 2.05", "H114": "C110 1.10"}, "bader_charges_e": {"F87": -0.8, "F88": -0.8, "Hf109": 2.4, "H114": -0.01, "sum over the atoms from the gas": 0.08}, "work_function_eV": 4.21, "dipole_e_Å": 0.9}}, "vibrations": {"method": "r²SCAN+rVV10, harmonic, with imaginary wavenumbers written as negative", "moving_atoms": "C8H24HfN4", "zero_point_energy_less_the_reactants_eV": 0.04, "wavenumbers_per_cm": [3089, 3085, 3080, 3070, 3061, 3020, 3017, 3017, 2998, 2995, 2976, 2968, 2965, 2958, 2954, 2943, 2932, 2926, 2923, 2923, 2917, 2915, 2913, 2912, 1515, 1510, 1507, 1506, 1493, 1492, 1492, 1488, 1477, 1475, 1474, 1472, 1465, 1460, 1455, 1453, 1452, 1450, 1447, 1447, 1429, 1428, 1424, 1423, 1277, 1273, 1271, 1267, 1172, 1172, 1171, 1165, 1148, 1145, 1142, 1141, 1100, 1096, 1095, 1093, 1081, 1079, 1077, 1076, 984, 958, 950, 948, 534, 531, 528, 516, 340, 334, 329, 306, 293, 288, 286, 281, 268, 263, 252, 237, 234, 228, 225, 194, 178, 172, 160, 144, 129, 127, 119, 104, 99, 98, 87, 66, 43, 34, 23, 22, 15, 12, 8]}, "positions_Å": "Ti74 -4.31 10.44 14.16; Ti75 -6.91 11.95 14.16; Ti76 -6.89 14.93 14.17; Ti78 -4.32 13.45 14.17; Ti79 -4.32 16.42 14.17; F87 -5.18 11.94 15.40; F88 -5.18 14.94 15.44; Hf109 -5.21 14.98 18.89; C110 -3.86 12.14 18.23; N111 -5.00 13.01 18.40; C112 -6.22 12.24 18.60; H113 -3.63 11.58 19.16; H114 -4.03 11.39 17.45; H115 -2.97 12.71 17.95; H116 -6.52 11.69 17.69; H117 -7.06 12.89 18.88; H118 -6.10 11.50 19.41; C119 -4.57 16.12 21.70; N120 -5.03 14.98 20.93; C121 -5.46 13.91 21.79; H122 -3.74 15.84 22.36; H123 -4.22 16.92 21.04; H124 -5.37 16.53 22.34; H125 -5.80 13.04 21.21; H126 -6.29 14.21 22.45; H127 -4.64 13.56 22.45; C128 -2.38 15.63 18.71; N129 -3.67 16.22 18.40; C130 -3.57 17.64 18.17; H131 -2.49 14.59 19.02; H132 -1.88 16.16 19.53; H133 -1.70 15.65 17.84; H134 -4.52 18.06 17.86; H135 -3.23 18.17 19.07; H136 -2.84 17.87 17.38; C137 -8.35 15.28 18.18; N138 -7.03 15.80 18.48; C139 -7.12 17.15 19.00; H140 -8.29 14.32 17.68; H141 -8.96 15.16 19.10; H142 -8.91 15.96 17.52; H143 -6.15 17.50 19.37; H144 -7.45 17.87 18.24; H145 -7.82 17.22 19.85"}, "reactions": [{"sort": "a swap of its NMe₂ for the face's F", "equation": "F* + Hf(NMe₂)₄ → NMe₂* + HfF(NMe₂)₃", "reacting_bonds": {"where_the_path's_search_began": "in place of a F atom bonded to three Ti", "bonds_to_form": ["Hf109–F88", "N138–Ti76"], "bonds_to_break": ["Hf109–N138"], "bonds_free_to_break_or_stay": ["F88–Ti76", "F88–Ti78", "F88–Ti79"]}, "outcome": "One saddle was found on the path. The path gave no sound product, so that was searched for apart, with the potential, and relaxed by DFT.", "doubts": ["Some of these results are doubtful; see the notes after them."], "values": [{"quantity": "barrier, from the bound molecule to the highest saddle", "eV": {"r²SCAN+rVV10": 1.51, "optB88-vdW": 1.71, "rev-vdW-DF2": 1.77, "RPBE": 2.61}, "agreement": "The slab's 3 methods with dispersion span 0.26 eV, or 17% of r²SCAN+rVV10's value."}, {"quantity": "energy of the highest saddle, from the reactants apart", "eV": {"r²SCAN+rVV10": 0.8, "optB88-vdW": 0.77, "rev-vdW-DF2": 1.21, "RPBE": 3.42}, "agreement": "The slab's 3 methods with dispersion agree on the sign, and span 0.44 eV, or 55% of r²SCAN+rVV10's value. RPBE, without dispersion, has the same sign as r²SCAN+rVV10."}, {"quantity": "energy of the path's last minimum, from the reactants apart. It lies near or above the products apart, and no barrier between the two is known", "eV": {"r²SCAN+rVV10": 0.72, "optB88-vdW": 0.67, "rev-vdW-DF2": 1.1, "RPBE": 3.18}, "agreement": "The slab's 3 methods with dispersion agree on the sign, and span 0.43 eV, or 60% of r²SCAN+rVV10's value. RPBE, without dispersion, has the same sign as r²SCAN+rVV10."}, {"quantity": "reaction energy with the by-product in the gas, from the reactants apart", "eV": {"r²SCAN+rVV10": 0.45, "optB88-vdW": 0.5, "rev-vdW-DF2": 0.56, "RPBE": 1.04}, "agreement": "The slab's 3 methods with dispersion agree on the sign, and span 0.11 eV, or 24% of r²SCAN+rVV10's value. RPBE, without dispersion, has the same sign as r²SCAN+rVV10."}], "states": [{"state": "the path's start", "is": "a minimum", "energy_eV": -0.71, "lengths_Å": {"Hf109–F88": 3.45, "N138–Ti76": 4.4, "Hf109–N138": 2.05, "F88–Ti76": 2.13, "F88–Ti78": 2.13, "F88–Ti79": 2.13}, "bonded_neighbours_Å": {"Ti76": "N63 2.03, N64 2.04, N72 2.04, F88 2.13, F85 2.13, F96 2.13", "Ti78": "N66 2.04, N63 2.04, N62 2.04, F87 2.13, F88 2.13, F90 2.14", "Ti79": "N64 2.04, N66 2.04, N67 2.05, F88 2.13, F91 2.13, F89 2.13", "F88": "Ti76 2.13, Ti79 2.13, Ti78 2.13", "Hf109": "N129 2.03, N111 2.04, N120 2.05, N138 2.05", "N138": "C137 1.44, C139 1.45, Hf109 2.05"}, "bader_charges_e": {"Ti76": 1.8, "Ti78": 1.79, "Ti79": 1.79, "F88": -0.8, "Hf109": 2.4, "N138": -1.26, "sum over the atoms from the gas": 0.08}, "work_function_eV": 4.21, "dipole_e_Å": 0.9}, {"state": "the saddle", "is": "a saddle", "energy_eV": 0.8, "lengths_Å": {"Hf109–F88": 2.01, "N138–Ti76": 2.06, "Hf109–N138": 3.3, "F88–Ti76": 3.33, "F88–Ti78": 2.05, "F88–Ti79": 3.32}, "angles_deg": {"N138–Hf109–F88": 52, "Ti76–F88–Hf109": 123, "Ti78–F88–Hf109": 145, "Ti79–F88–Hf109": 153, "Hf109–N138–Ti76": 122, "F88–Ti76–N138": 51}, "imaginary_wavenumber_per_cm": 23, "bonded_neighbours_Å": {"Ti76": "N138 2.06, N64 2.13, N63 2.15, N72 2.26, F96 2.19, F85 2.22", "Ti78": "N63 2.04, N66 2.05, N62 2.12, F88 2.05, F87 2.26, F90 2.39", "Ti79": "N64 2.02, N66 2.03, N67 2.07, F91 2.14, F89 2.17", "F88": "Hf109 2.01, Ti78 2.05", "Hf109": "F88 2.01, N129 2.01, N111 2.02, N120 2.02", "N138": "C139 1.45, C137 1.47, Ti76 2.06"}, "bader_charges_e": {"Ti76": 1.64, "Ti78": 1.66, "Ti79": 1.6, "F88": -0.77, "Hf109": 2.48, "N138": -1.13}, "work_function_eV": 3.22, "dipole_e_Å": 1.4}, {"state": "the path's end", "is": "a minimum", "energy_eV": 0.72, "lengths_Å": {"Hf109–F88": 1.97, "N138–Ti76": 2.0, "Hf109–N138": 3.9, "F88–Ti76": 3.58, "F88–Ti78": 2.18, "F88–Ti79": 3.75}, "bonded_neighbours_Å": {"Ti76": "N138 2.00, N64 2.08, N63 2.11, N72 2.28, F96 2.20, F85 2.28", "Ti78": "N63 2.06, N66 2.07, N62 2.12, F88 2.18, F87 2.32, F90 2.34", "Ti79": "N66 2.03, N64 2.04, N67 2.09, F89 2.17, F91 2.18", "F88": "Hf109 1.97, Ti78 2.18", "Hf109": "F88 1.97, N129 2.01, N120 2.01, N111 2.02", "N138": "C139 1.44, C137 1.47, Ti76 2.00"}, "bader_charges_e": {"Ti76": 1.67, "Ti78": 1.62, "Ti79": 1.59, "F88": -0.76, "Hf109": 2.47, "N138": -1.15}, "work_function_eV": 2.91, "dipole_e_Å": 1.56}, {"state": "the leaving gas", "is": "a molecule of HfC₆H₁₈N₃F", "lengths_Å": {"Hf109–F88": 1.93}, "bonded_neighbours_Å": {"F88": "Hf109 1.93", "Hf109": "F88 1.93, N129 2.02, N120 2.02, N111 2.02"}, "bader_charges_e": {"F88": -0.75, "Hf109": 2.47}, "homo_lumo_gap_eV": {"r²SCAN+rVV10": 4.81}}, {"state": "the settled product", "bonded_neighbours_Å": {"Ti76": "N64 2.05, N63 2.06, N138 2.19, N72 2.22, F96 2.15, F85 2.15", "Ti78": "N63 2.03, N66 2.04, N62 2.08, H145 2.08, F87 2.19, F90 2.20", "Ti79": "N64 2.04, N66 2.06, N138 2.19, N67 2.22, F91 2.15, F89 2.15", "N138": "C139 1.47, C137 1.49, Ti79 2.19, Ti76 2.19"}, "bader_charges_e": {"Ti76": 1.7, "Ti78": 1.59, "Ti79": 1.7, "N138": -1.23}, "work_function_eV": 3.68, "dipole_e_Å": 1.17}], "vibrations_at_its_top": {"method": "r²SCAN+rVV10, harmonic, with imaginary wavenumbers written as negative", "moving_atoms": "C8H24F2HfN4", "zero_point_energy_less_the_reactants_eV": 0.12, "wavenumbers_per_cm": [3156, 3089, 3083, 3081, 3078, 3073, 3065, 3047, 3001, 2996, 2993, 2986, 2984, 2975, 2966, 2951, 2944, 2940, 2936, 2933, 2932, 2931, 2929, 2829, 1512, 1511, 1510, 1506, 1495, 1491, 1488, 1487, 1481, 1476, 1472, 1470, 1462, 1462, 1459, 1457, 1454, 1453, 1450, 1441, 1432, 1429, 1425, 1417, 1282, 1278, 1275, 1231, 1173, 1165, 1161, 1150, 1149, 1148, 1127, 1119, 1099, 1096, 1095, 1090, 1081, 1078, 1074, 1052, 985, 963, 961, 926, 545, 540, 535, 532, 515, 466, 430, 380, 337, 326, 324, 311, 307, 298, 295, 289, 278, 273, 268, 265, 249, 243, 240, 236, 227, 213, 206, 191, 186, 182, 168, 133, 127, 123, 108, 100, 89, 75, 73, 63, 52, 41, 37, 20, -28]}, "positions_Å": {"the saddle": "N62 1.71 3.03 13.12; N63 -0.86 4.51 13.18; N64 -0.89 7.44 13.14; N66 1.73 5.96 13.13; N67 1.71 8.93 13.07; N72 -3.39 5.98 13.14; Ti76 -1.61 6.01 14.54; Ti78 0.83 4.55 14.31; Ti79 0.83 7.44 14.20; F85 -2.76 7.72 15.34; F87 -0.07 2.82 15.46; F88 0.97 4.89 16.33; F89 0.01 9.05 15.40; F90 2.97 4.43 15.38; F91 2.60 7.46 15.41; F96 -2.70 4.29 15.35; Hf109 0.76 4.08 18.15; C110 3.27 2.36 18.29; N111 1.82 2.37 18.20; C112 1.28 1.02 18.28; H113 3.60 1.96 19.26; H114 3.71 1.73 17.51; H115 3.68 3.37 18.18; H116 1.69 0.39 17.48; H117 0.20 1.02 18.18; H118 1.53 0.54 19.24; C119 -1.40 3.87 20.43; N120 -0.97 3.60 19.07; C121 -1.94 2.81 18.34; H122 -1.54 2.94 21.00; H123 -0.67 4.48 20.95; H124 -2.36 4.41 20.44; H125 -1.59 2.61 17.32; H126 -2.91 3.32 18.25; H127 -2.12 1.84 18.82; C128 2.25 4.73 20.67; N129 1.90 5.23 19.35; C130 2.61 6.45 19.02; H131 1.77 3.76 20.85; H132 1.94 5.42 21.46; H133 3.34 4.58 20.76; H134 2.42 6.74 17.98; H135 2.32 7.28 19.67; H136 3.70 6.31 19.12; C137 -2.52 6.06 17.42; N138 -1.32 6.09 16.58; C139 -0.41 6.98 17.27; H140 -3.32 5.45 17.01; H141 -2.26 5.64 18.41; H142 -2.92 7.07 17.60; H143 0.55 7.09 16.77; H144 -0.83 7.99 17.41; H145 -0.20 6.62 18.30", "the settled product": "N62 1.71 3.01 13.09; N63 -0.87 4.49 13.09; N64 -0.86 7.47 13.12; N66 1.72 5.98 13.10; N67 1.71 8.94 13.11; N72 -3.42 5.98 13.11; Ti76 -1.57 5.97 14.33; Ti78 0.83 4.52 14.21; Ti79 0.78 7.33 14.33; F85 -2.71 7.50 15.33; F87 -0.01 2.87 15.38; F89 0.03 9.08 15.34; F90 2.69 4.44 15.37; F91 2.62 7.47 15.44; F96 -2.61 4.46 15.44; C137 -0.79 7.34 17.13; N138 -0.28 6.46 16.04; C139 0.34 5.39 16.83; H140 -1.31 8.23 16.79; H141 -1.49 6.77 17.75; H142 0.05 7.66 17.75; H143 1.13 5.79 17.47; H144 -0.41 4.89 17.46; H145 0.82 4.58 16.28"}, "notes_on_the_results": {"doubts": ["In the saddle the molecule comes within 2.4 Å of its periodic image, so the values are those of a crowded layer.", "At the saddle none of the step's own bonds is clearly forming or breaking: each is either well beyond a bond's length or little changed by the unstable mode, in which Hf109 moves most. So it's either a very loose saddle or that of another motion on the way, such as a group's turning. Values that rest on it are this path's, and a better path may lie lower.", "The surface after the step isn't the equation's product, since N138–Ti76 parted again as it relaxed."]}}], "rates": {"about": "Rates are by transition-state theory, from each named method's energies on r²SCAN+rVV10's structures, with a value for each temperature. The spread is the range of the methods' logarithms. rev-vdW-DF2 and optB88-vdW are close kin, so their agreement shows little. Gases are ideal, with their translation, rigid rotation, symmetry number and spin. Calculated vibrations are r²SCAN+rVV10's harmonic ones, of the whole molecule and of the surface's light atoms that it engages. A small imaginary one counts as real, and any under 50 cm⁻¹ is raised to that. Every site is taken to cover 0.2 nm², to match the calculated one, to ignore its neighbours and to trap each molecule that strikes it while it's empty. Desorption follows from that by detailed balance. “At once” marks a constant over kT/h, about 10¹³ s⁻¹, where this theory fails and no spread is given. A reaction's rate is how fast an unreacted site is converted for good, if that were its only reaction. A product can fall back until its by-product leaves, or until a further step uses it up, which is assumed to take a second. Only the time that a site spends unreacted is counted, so a rate can exceed that step's. The rate includes the wait for a molecule, so it can't exceed the collisions, and methods that all reach that limit may still differ on the barrier. Tunnelling, other conformers and a weakly bound molecule's free gliding are left out, so the spread isn't the whole error. These are single steps on an ideal face, and not rates of growth.", "celsius": [150, 250, 350, 450], "gas_pressure_Pa": 10, "log10_collisions_with_a_site_per_second": [4.1, 4.1, 4.0, 4.0], "the_whole_molecule": {"vibrations": "calculated", "entropy_of_adsorption_J_per_mol_K_at_250_C_and_1_bar": -229, "desorption": {"log10_rate_constant_per_second": {"r²SCAN+rVV10": [12.6, "at once", "at once", "at once"], "rev-vdW-DF2": ["at once", "at once", "at once", "at once"], "optB88-vdW": [10.0, 11.9, "at once", "at once"]}}, "log10_share_of_sites_taken_if_it_did_not_react": {"r²SCAN+rVV10": [-8.5, -9.9, -10.9, -11.6], "rev-vdW-DF2": [-10.4, -11.4, -12.2, -12.6], "optB88-vdW": [-5.8, -7.8, -9.1, -10.0], "spread": [4.6, 3.6, 3.1, 2.6]}}, "reactions": [{"equation": "F* + Hf(NMe₂)₄ → NMe₂* + HfF(NMe₂)₃", "vibrations": "calculated", "over_its_transition_state_from_the_bound_molecule": {"log10_prefactor_per_second_at_250_C": 10.6, "arrhenius_activation_energy_eV_at_250_C": {"r²SCAN+rVV10": 1.54, "rev-vdW-DF2": 1.8, "optB88-vdW": 1.74}, "log10_rate_constant_per_second": {"r²SCAN+rVV10": [-7.7, -4.2, -1.9, -0.1], "rev-vdW-DF2": [-10.8, -6.7, -4.0, -1.9], "optB88-vdW": [-10.1, -6.1, -3.5, -1.5], "spread": [3.1, 2.5, 2.1, 1.8]}}, "log10_reverse_rate_constant_per_second": {"r²SCAN+rVV10": [10.6, 10.8, 10.9, 11.0], "rev-vdW-DF2": [10.3, 10.5, 10.7, 10.8], "optB88-vdW": [10.4, 10.7, 10.8, 10.9], "spread": [0.3, 0.3, 0.2, 0.2]}, "log10_chance_that_a_colliding_molecule_reacts_before_it_leaves": {"r²SCAN+rVV10": [-20.4, -18.3, -16.8, -15.7], "rev-vdW-DF2": [-25.3, -22.3, -20.2, -18.6], "optB88-vdW": [-20.1, -18.0, -16.6, -15.5], "spread": [5.2, 4.3, 3.6, 3.1]}, "log10_rate_per_site_per_second": {"r²SCAN+rVV10": [-16.3, -14.2, -12.8, -11.7], "rev-vdW-DF2": [-21.2, -18.2, -16.1, -14.6], "optB88-vdW": [-15.9, -13.9, -12.5, -11.5], "spread": [5.3, 4.3, 3.6, 3.1]}}]}, "run_times": ["placing of the adsorbate's starts, by geometry alone: 6 s on 4 vCPUs (AMD EPYC).", "relaxations with a learned potential, and not DFT, 2 runs (145 atoms): 5 to 52 s each on one shared H100.", "anneals by molecular dynamics, and relaxations with a learned potential, and not DFT (145 atoms): 57 s on one shared H100.", "search for poses with the learned potential PET-MAD-S 1.6.0 and D3 (145 atoms): 2,040 s on 16 vCPUs (AMD EPYC).", "r²SCAN+rVV10 relaxation, with the learned potential PET-MAD choosing the steps, 11 runs (108 to 145 atoms): 189 to 1,758 s each on 16 vCPUs (AMD EPYC, Intel Xeon).", "r²SCAN+rVV10 single point, with a search for lower electronic states, 8 runs (108 to 145 atoms): 647 to 4,163 s each on 16 vCPUs (AMD EPYC, Intel Xeon).", "r²SCAN+rVV10 relaxation of a molecule in the DFT code, with the learned potential PET-MAD choosing the steps, 2 runs (29 to 37 atoms): 83 to 141 s each on 16 vCPUs (AMD EPYC).", "r²SCAN+rVV10 single point of a molecule in the DFT code, with a search for lower electronic states, 2 runs (29 to 37 atoms): 52 to 157 s each on 16 vCPUs (AMD EPYC, Intel Xeon).", "search for the step's paths with the learned potential PET-MAD and D3(BJ) (145 atoms): 7,199 s on 16 vCPUs (AMD EPYC).", "r²SCAN+rVV10 search for saddles and their ends in the DFT code, with the learned potential PET-MAD choosing the steps (145 atoms): 5,534 s on 32 vCPUs (Intel Xeon).", "a run of the DFT code that needed more memory (145 atoms): 600 s on 16 vCPUs (AMD EPYC).", "r²SCAN+rVV10 single point, with a search for lower electronic states (145 atoms): 1,143 s on 32 vCPUs (Intel Xeon).", "search for the lowest product with the learned potential PET-MAD and D3(BJ) (145 atoms): 638 s on 16 vCPUs (AMD EPYC).", "rev-vdW-DF2 single point, with a search for lower electronic states, 3 runs (108 to 145 atoms): 454 to 1,887 s each on 16 vCPUs (AMD EPYC, Intel Xeon).", "optB88-vdW single point, with a search for lower electronic states, 3 runs (108 to 145 atoms): 398 to 801 s each on 16 vCPUs (AMD EPYC, Intel Xeon).", "RPBE single point, with a search for lower electronic states, 3 runs (108 to 145 atoms): 446 to 1,570 s each on 16 vCPUs (AMD EPYC, Intel Xeon).", "rev-vdW-DF2 single point of a molecule in the DFT code, with a search for lower electronic states, 2 runs (29 to 37 atoms): 38 to 40 s each on 16 vCPUs (AMD EPYC).", "optB88-vdW single point of a molecule in the DFT code, with a search for lower electronic states, 2 runs (29 to 37 atoms): 36 to 39 s each on 16 vCPUs (AMD EPYC, Intel Xeon).", "RPBE single point of a molecule in the DFT code, with a search for lower electronic states, 2 runs (29 to 37 atoms): 26 to 51 s each on 16 vCPUs (AMD EPYC, Intel Xeon).", "rev-vdW-DF2 single points on 4 structures in the DFT code, with a search for lower electronic states (145 atoms): 2,754 s on 16 vCPUs (AMD EPYC).", "optB88-vdW single points on 4 structures in the DFT code, with a search for lower electronic states (145 atoms): 5,856 s on 16 vCPUs (Intel Xeon).", "RPBE single points on 4 structures in the DFT code, with a search for lower electronic states (145 atoms): 5,823 s on 16 vCPUs (Intel Xeon).", "r²SCAN+rVV10 force constants by finite differences in the DFT code, 15 runs (29 to 145 atoms): 737 to 17,285 s each on 16 vCPUs (AMD EPYC, Intel Xeon)."]}